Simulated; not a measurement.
{"formula": "Zr5Ge2.25Pt0.75", "space_group": "P6_3/mcm", "property": "random alloy", "of": {"alloy": "Zr5(Ge1-xPtx)3", "x": 0.25}, "method": {"name": "r²SCAN on a special quasirandom cell of 64 atoms, at 0 K and without the entropy of mixing", "program": "The DFT code, and icet 4.0 for the arrangement", "known_error": "We have no test on such alloys, and in our tests on eight alloys of two metals, the mixing energy missed the measured or fitted one by 17 meV per atom on average, and by 48 in Cu–Au."}, "structure": {"cell": {"a": 8.103, "c": 5.616}, "sites": [["Zr", "4d", "1/3", "2/3", 0], ["Zr", "6g", 0.2493, 0, 0.25], [{"Ge": 0.75, "Pt": 0.25}, "6g", 0.6124, 0, 0.25]], "relaxed_in": "r²SCAN", "starting_structure": "one between the relaxed Zr5Ge3 and Zr5Pt3, both begun in the structure of Zr5Ge3, which is a calculated one from the Materials Project"}, "values": {"mixing_energy_meV_per_atom": 33.3, "interaction_parameter_eV_per_shared_site": 0.473, "formation_energy_eV_per_atom": -0.848, "density_g_per_cm3": 7.97, "volume_Å3_per_atom": 19.96, "volume_above_vegards_law_percent": 0.4}, "ground_state": {"method": "r²SCAN", "program": "dft", "energy_above_hull_meV_per_atom": 50}, "notes_on_the_results": {"notes": ["Among measured and predicted phases the hull is of Zr2Ge (I4/mcm), Zr5Ge3 (P6_3/mcm) and ZrPt (Cmcm), and lies 17 meV per atom below the end members in this structure, from which the mixing energy is taken.", "The mixing energy takes the end members on their usual meshes, and would be 33.4 meV per atom with them on the cell's own k-points. In our tests on small cells of metals, the k-points left errors of up to 4 meV per atom in the mixing energy.", "Neither end member was found to have moments, and the cell was calculated without spin. Another cell, which was started with parallel spins on Pt, gave a mixing energy of 33.3 meV per atom, at x = 0.25.", "The structure is the supercell's average, in Zr5Ge3's symmetry, and the atoms lie up to 0.26 Å from its sites. A learned potential took the relaxation's first steps, and DFT finished it.", "The formation energy is relative to ω-Zr (lower in r²SCAN than its usual form), diamond Ge and fcc Pt."]}, "run_times": {"this_property": ["r²SCAN single point, 5 runs (16 atoms): from 8 s (36 k-points, spin-polarised) to 68 s (324 k-points) on 4 vCPUs, summing to 2.5 min.", "r²SCAN relaxation, 2 runs (16 atoms): 28 s (175 k-points, 5 steps) and 57 s (324 k-points, 3 steps) on 4 vCPUs (Intel Xeon).", "r²SCAN single point with band energies (16 atoms, 175 k-points, bands at 78 k-points): 25 s on 4 vCPUs (AMD EPYC 9R45).", "The learned potential PET-MAD, first guess at the structure, which DFT may not use (16 atoms): 12 s on 4 vCPUs (AMD EPYC).", "r²SCAN single point, 13 runs (16 atoms): from 15 s (200 k-points, light settings) to 62 s (300 k-points) on 4 vCPUs (AMD EPYC), summing to 7.2 min.", "r²SCAN single point, 9 runs: from 14 s (16 atoms, 175 k-points, spin-polarised, light settings) to 3.4 min (64 atoms, 75 k-points) on 16 vCPUs (AMD EPYC), summing to 10 min.", "r²SCAN relaxation, 5 runs: from 12 s (16 atoms, 175 k-points, 6 steps) to 13 min (64 atoms, 40 k-points, spin-polarised, 5 steps) on 16 vCPUs (AMD EPYC), summing to 29 min.", "r²SCAN single point with band energies (16 atoms, 200 k-points, bands at 78 k-points): 16 s on 16 vCPUs (AMD EPYC).", "The learned potential PET-OMat, relaxations of the shaken end members, with the choice of their supercell (64 atoms): 16 s on 4 vCPUs (Intel Xeon).", "icet and the learned potential PET-OMat, search for a special quasirandom structure, and its relaxation to start DFT from (64 atoms): 19 s on 4 vCPUs (Intel Xeon).", "Together these used 11 vCPU-hours.", "Its runs, timed or not, include those on its pure end members."]}}